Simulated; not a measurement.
{"formula": "La2YMg", "space_group": "P4mm", "property": "Bader charges", "method": {"name": "r²SCAN, with Bader's analysis of the density", "program": "our DFT code", "known_error": "In our tests on over 100 crystals, our DFT code's and VASP's mean charges of an element differed by 0.01 e in the median, and by about 0.3 e at most, in perchlorates, where our DFT code's match a calculation with all the electrons."}, "notes": ["Sites are numbered by element in the order of the structure's list, and are given only where an element's atoms differ by 0.05 e or more.", "A Bader charge is not an oxidation state: in a salt it's usually smaller, and in an alloy it also counts how the atoms share the space.", "Our own script averages the atoms' charges, and gives any maximum of the density on a bond between two like atoms of a non-metal or metalloid to those atoms.", "Electrons between the atoms, as in an electride, count as an atom's unless the density has a maximum there.", "The remaining notes are on the crystal's structure and ground state.", "r²SCAN can give a metal moments that are too large, or that the real one lacks, and can choose the wrong order."], "values": {"mean_charges_e": {"La": 0.18, "Y": 0.5, "Mg": -0.81}, "charges_of_unlike_sites_e": {"La1": 0.32, "La2": 0.04}, "mean_basin_volumes_Å3": {"La": 36.2, "Y": 29.5, "Mg": 31.8}, "electrons_outside_the_atoms_per_formula_unit": 0.04}, "structure": {"cell": {"a": 3.812, "c": 9.227}, "sites": [["La", "1a", 0, 0, 0], ["La", "1b", 0.5, 0.5, 0.2812], ["Y", "1a", 0, 0, 0.5522], ["Mg", "1b", 0.5, 0.5, 0.7609]], "relaxed_in": "r²SCAN", "starting_structure": "a calculated one from the Alexandria database"}, "ground_state": {"method": "r²SCAN", "program": "our DFT code", "energy_above_hull_meV_per_atom": 16, "magnetic_order": "antiferromagnetic"}, "notes_on_the_results": {"notes": ["The density has maxima away from the nuclei, whose 0.04 electrons per formula unit belong to no atom."]}, "run_times": {"this_property": ["Our DFT code, r²SCAN single point with Bader charges, 2 runs (8 atoms, 784 k-points, spin-polarised): 1.7 to 2.4 min each on 16 vCPUs (AMD EPYC)."]}}